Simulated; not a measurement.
{"material": "amorphous SiO₂/largely crystalline HfO₂ with an oxide layer of 50% Be and 50% Y", "family": "dipole layers between amorphous silica and largely crystalline hafnia", "design": {"dopant": "Be", "codopant": "Y", "share": 50}, "added_cations_1e14_per_cm2": {"Be": 3.63, "Y": 3.63}, "method": "Learned potentials made this structure. NEP89 quenched the two films, and PET-MAD relaxed them, and then, with every mass set to 25 u, melted the middle of the stack at 5000 K, held it at 3200 K for 4.5 ps, cooled it to 1400 K in 9 ps and then to 100 K, and relaxed it. r²SCAN at 500 eV (PAW, Γ point, dipole correction) then relaxed it for up to 12 steps, towards 0.12 eV/Å. Atoms tagged 0 stayed where the potentials put them, and those tagged 2 moved as one body. The undoped stacks' and crystalline oxides' values were calculated beforehand in the DFT code, with the same PAW files. A threshold shift is the vacuum step of a blank, which is the same stack with a layer of HfO₂, less this stack's.", "check_against_measurements": "This method missed its check: for six elements, differences between mean shifts were 0.32 V off, where 0.25 was allowed and predicting no change gives 0.44. That supports a large change's direction, and not its size. The other quantities are unchecked. No measured shift was compared for Be. Measured with Y alone, in other stacks: −0.14 V for 0.1 nm of its oxide, and −0.22 V for 0.7 nm (Zheng et al., IEEE Transactions on Electron Devices, 2022).", "limits": "There is no silicon channel, gate metal or fixed charge, and the layer was put at the interface by hand. The potentials have no explicit long-range electrostatics. PET-MAD's energies favour large dipoles more than r²SCAN's do, so it probably exaggerates differences between layers. The slab's free faces can set its gap. The melt's height is fixed by an assumed volume for each oxide, which the added thickness mostly repeats.", "note": "This is one small glass. Its step scatters from glass to glass by 0.6 to 1.2 V, depending on the layer, so only the mean of many is a prediction. A state's shares are as the DFT code divides it among the atoms, and another division would give other shares.", "zero_of_the_shifts": "The blank only adds HfO₂ to HfO₂, which should shift nothing, yet its vacuum step lies 0.26 ± 0.05 V from that of the stack with no layer, for an unknown cause. So the zero of these shifts is unsure by about that much, and those from the blank were mostly more negative than the measured ones. This layer's mean shift is negative from the blank and positive from the stack with no layer, so the calculation doesn't show which way it moves a threshold.", "threshold_shift_of_all_cells_V": {"mean": -0.148, "standard_error": 0.07, "cells": 128, "mean_from_the_stack_with_no_layer": 0.117}, "r2SCAN": {"vacuum_step_hafnia_less_silica_eV": -2.115, "slab_gap_eV": 3.361, "highest_filled_state_shares": {"O": 0.94, "Si": 0.04, "Hf": 0.0, "Y": 0.0, "Be": 0.01}, "lowest_empty_state_shares": {"O": 0.41, "Si": 0.01, "Hf": 0.58, "Y": 0.0, "Be": 0.0}, "threshold_shift_V": 0.839, "largest_force_left_eV_per_angstrom": 0.083, "dopants": {"Be": {"effective_coordination_number": 3.79, "oxygen_bond_angstrom": 1.644, "share_of_its_oxygens_on_Si": 0.67, "share_of_its_oxygens_on_Hf": 0.47}, "Y": {"effective_coordination_number": 5.04, "oxygen_bond_angstrom": 2.22, "share_of_its_oxygens_on_Si": 0.47, "share_of_its_oxygens_on_Hf": 0.53}}, "Si_O_Si_bridges": 40, "oxygens_on_one_Si": 16, "O_O_bonds": 0}, "structure_from_the_learned_potentials": {"cell_angstrom": [10.5, 10.5, 29.0], "elements": "O O O O O O Si O Si Si Si O O O O O Si Si Si O O O O O O Si Si Si O O O Si O O O O Si O O O O Si O O O O Si Si O O Si Si O O Si O O O O O Si Si Si Si O O O Si O O O Si O O Hf O O Hf Hf Hf O O O Hf O O O O Hf O O O Hf O O Hf O O O O Hf O Hf O O Hf O O O O O O Hf Hf Hf O Hf Hf O O O Hf Hf O Hf O O O Hf O Hf O O O O O O O O Hf Hf O O Hf O O Y Be Y O O O O Be O Be O O Y Y O Be", "tags": "010001100100101110101101100111011110100001101111011100001100000110101010222211121121122122122121222111221222211122111111122211121211212121222211111111111111111111", "positions_angstrom": [[2.609, 7.785, 8.524], [6.102, 4.972, 12.298], [5.663, 5.964, 8.741], [4.306, 8.141, 6.576], [8.296, 1.01, 6.413], [7.258, 8.259, 12.702], [10.174, 0.79, 12.752], [8.242, 5.737, 7.736], [5.286, 4.387, 8.675], [9.082, 3.377, 11.648], [10.488, 8.053, 6.69], [6.395, 3.799, 7.666], [3.24, 2.914, 12.082], [2.153, 3.563, 5.956], [5.257, 3.782, 10.161], [1.382, 9.743, 9.523], [2.611, 4.271, 11.665], [8.825, 5.439, 6.25], [1.277, 8.137, 9.349], [3.838, 4.085, 8.013], [4.734, 1.039, 10.503], [3.56, 5.636, 11.904], [0.274, 1.742, 6.246], [9.412, 10.202, 13.636], [5.321, 7.427, 11.281], [6.728, 1.001, 6.743], [0.624, 3.317, 6.49], [5.236, 8.764, 16.396], [7.595, 7.182, 10.065], [10.301, 0.401, 11.181], [6.477, 1.127, 8.371], [5.686, 0.221, 9.557], [9.136, 4.702, 12.583], [6.672, 9.715, 10.511], [5.714, 2.36, 12.457], [6.797, 8.0, 7.76], [0.96, 3.344, 9.545], [1.538, 8.068, 6.172], [9.853, 0.628, 8.441], [2.889, 5.972, 6.501], [6.051, 10.086, 6.319], [10.451, 5.127, 13.388], [1.415, 1.802, 9.624], [4.785, 4.361, 5.596], [3.881, 0.582, 13.075], [2.072, 4.339, 10.149], [2.48, 0.151, 13.732], [0.44, 0.509, 9.676], [9.567, 6.902, 5.952], [10.134, 3.464, 10.462], [6.784, 8.196, 11.102], [5.058, 6.189, 12.284], [9.976, 4.324, 5.92], [4.895, 9.647, 8.641], [7.15, 6.618, 8.554], [6.222, 2.207, 5.759], [1.322, 4.726, 12.599], [10.449, 6.737, 13.462], [7.487, 4.775, 5.487], [0.604, 3.731, 8.045], [3.409, 4.463, 6.479], [5.507, 8.925, 7.322], [6.265, 3.812, 6.045], [6.154, 3.552, 11.483], [5.019, 6.848, 13.792], [0.049, 7.833, 8.342], [9.35, 2.195, 12.73], [2.859, 7.511, 6.941], [1.138, 7.378, 10.721], [9.984, 9.557, 6.341], [1.964, 0.232, 18.007], [9.77, 0.587, 6.834], [8.966, 3.658, 21.499], [1.973, 8.909, 21.506], [7.217, 10.323, 21.984], [3.717, 1.263, 23.513], [10.014, 2.065, 19.214], [2.022, 4.671, 15.702], [9.021, 3.719, 19.284], [5.468, 2.41, 23.087], [2.229, 2.701, 16.064], [5.677, 9.294, 14.929], [3.722, 8.954, 23.464], [10.499, 0.762, 17.92], [9.808, 4.402, 17.461], [1.97, 6.188, 21.696], [7.219, 6.514, 23.508], [0.203, 10.079, 19.87], [7.218, 5.073, 21.983], [1.969, 3.66, 21.502], [7.268, 4.617, 19.917], [5.471, 3.656, 21.5], [3.718, 10.322, 21.988], [0.074, 4.366, 14.84], [8.968, 8.907, 21.502], [7.667, 6.546, 16.826], [0.22, 6.514, 23.51], [5.467, 0.936, 21.698], [7.219, 1.264, 23.509], [7.216, 9.77, 19.785], [0.036, 6.197, 18.098], [1.96, 5.643, 17.437], [8.967, 2.411, 23.084], [3.72, 3.705, 23.458], [3.839, 10.271, 19.891], [1.971, 7.658, 23.088], [1.969, 0.937, 21.698], [0.218, 1.265, 23.511], [3.72, 6.512, 23.509], [9.598, 6.978, 16.352], [3.734, 7.828, 19.013], [3.927, 5.036, 19.671], [0.218, 10.324, 21.987], [3.719, 5.073, 21.982], [9.026, 8.843, 19.356], [2.398, 0.345, 15.371], [5.495, 3.881, 19.382], [3.931, 6.129, 17.905], [8.602, 7.001, 18.706], [4.688, 9.989, 17.362], [4.853, 1.691, 15.518], [5.469, 7.66, 23.084], [1.969, 2.41, 23.086], [0.218, 8.955, 23.462], [5.359, 9.14, 19.31], [5.8, 5.301, 17.847], [6.257, 8.134, 17.566], [8.968, 0.934, 21.696], [2.073, 9.222, 19.414], [5.467, 8.908, 21.499], [3.56, 1.256, 16.906], [9.165, 9.859, 17.685], [5.469, 6.185, 21.694], [7.712, 2.984, 17.718], [7.216, 8.956, 23.459], [10.452, 5.116, 19.81], [7.219, 3.707, 23.46], [4.07, 4.97, 15.955], [0.216, 3.706, 23.457], [0.218, 5.074, 21.984], [8.969, 7.66, 23.087], [8.969, 6.186, 21.696], [10.355, 1.673, 16.098], [8.894, 3.229, 15.982], [1.133, 1.212, 13.52], [0.743, 7.905, 18.793], [9.176, 8.203, 14.357], [1.258, 1.585, 15.3], [6.074, 0.87, 13.981], [7.63, 4.858, 15.775], [7.419, 2.274, 15.048], [1.957, 9.218, 13.314], [4.678, 2.588, 18.059], [4.218, 1.673, 11.848], [4.182, 7.517, 16.237], [6.286, 7.95, 14.028], [7.649, 3.282, 10.963], [2.494, 6.206, 14.541], [5.885, 3.515, 16.212], [1.972, 7.27, 12.615], [7.302, 7.496, 15.152], [3.988, 6.435, 15.01]]}, "structure_after_r2SCAN": {"cell_angstrom": [10.5, 10.5, 29.0], "elements": "O O O O O O Si O Si Si Si O O O O O Si Si Si O O O O O O Si Si Si O O O Si O O O O Si O O O O Si O O O O Si Si O O Si Si O O Si O O O O O Si Si Si Si O O O Si O O O Si O O Hf O O Hf Hf Hf O O O Hf O O O O Hf O O O Hf O O Hf O O O O Hf O Hf O O Hf O O O O O O Hf Hf Hf O Hf Hf O O O Hf Hf O Hf O O O Hf O Hf O O O O O O O O Hf Hf O O Hf O O Y Be Y O O O O Be O Be O O Y Y O Be", "tags": "010001100100101110101101100111011110100001101111011100001100000110101010222211121121122122122121222111221222211122111111122211121211212121222211111111111111111111", "positions_angstrom": [[2.609, 7.785, 8.524], [6.15, 5.072, 12.25], [5.663, 5.964, 8.741], [4.306, 8.141, 6.576], [8.296, 1.01, 6.413], [7.325, 8.312, 12.617], [10.204, 0.909, 12.714], [8.242, 5.737, 7.736], [5.286, 4.387, 8.675], [9.127, 3.479, 11.606], [10.488, 8.053, 6.69], [6.395, 3.799, 7.666], [3.321, 3.011, 12.077], [2.153, 3.563, 5.956], [5.264, 3.8, 10.159], [1.38, 9.75, 9.527], [2.679, 4.35, 11.618], [8.825, 5.439, 6.25], [1.276, 8.146, 9.338], [3.838, 4.085, 8.013], [4.762, 1.068, 10.494], [3.616, 5.726, 11.838], [0.274, 1.742, 6.246], [9.429, 10.35, 13.623], [5.352, 7.523, 11.204], [6.728, 1.001, 6.743], [0.624, 3.317, 6.49], [5.351, 8.955, 16.266], [7.631, 7.189, 10.044], [10.311, 0.472, 11.158], [6.477, 1.127, 8.371], [5.689, 0.236, 9.54], [9.205, 4.814, 12.523], [6.73, 9.763, 10.454], [5.807, 2.446, 12.406], [6.797, 8.0, 7.76], [1.021, 3.356, 9.529], [1.538, 8.068, 6.172], [9.853, 0.628, 8.441], [2.889, 5.972, 6.501], [6.051, 10.086, 6.319], [10.532, 5.256, 13.3], [1.458, 1.808, 9.593], [4.785, 4.361, 5.596], [3.951, 0.678, 13.023], [2.137, 4.36, 10.105], [2.532, 0.292, 13.657], [0.457, 0.533, 9.656], [9.567, 6.902, 5.952], [10.218, 3.496, 10.464], [6.833, 8.249, 11.032], [5.105, 6.288, 12.211], [9.976, 4.324, 5.92], [4.895, 9.647, 8.641], [7.15, 6.618, 8.554], [6.222, 2.207, 5.759], [1.406, 4.82, 12.554], [10.537, 6.862, 13.364], [7.487, 4.775, 5.487], [0.604, 3.731, 8.045], [3.409, 4.463, 6.479], [5.507, 8.925, 7.322], [6.265, 3.812, 6.045], [6.216, 3.649, 11.442], [5.071, 6.982, 13.703], [0.049, 7.833, 8.342], [9.345, 2.293, 12.693], [2.859, 7.511, 6.941], [1.138, 7.379, 10.706], [9.984, 9.557, 6.341], [2.153, 0.461, 17.883], [9.77, 0.587, 6.834], [9.196, 3.928, 21.339], [2.203, 9.179, 21.346], [7.446, 10.592, 21.824], [3.946, 1.533, 23.353], [10.217, 2.324, 19.054], [2.102, 4.87, 15.625], [9.223, 3.976, 19.16], [5.698, 2.68, 22.927], [2.352, 2.903, 15.961], [5.777, 9.44, 14.784], [3.952, 9.224, 23.304], [10.693, 0.988, 17.796], [9.937, 4.659, 17.337], [2.199, 6.457, 21.536], [7.449, 6.783, 23.348], [0.411, 10.337, 19.724], [7.448, 5.342, 21.823], [2.199, 3.929, 21.342], [7.487, 4.935, 19.771], [5.701, 3.926, 21.34], [3.948, 10.592, 21.828], [0.156, 4.525, 14.764], [9.198, 9.177, 21.342], [7.77, 6.715, 16.729], [0.45, 6.783, 23.351], [5.697, 1.205, 21.539], [7.448, 1.534, 23.349], [7.418, 10.037, 19.636], [0.167, 6.475, 17.949], [2.092, 5.88, 17.345], [9.197, 2.68, 22.924], [3.95, 3.974, 23.298], [4.051, 10.522, 19.733], [2.2, 7.928, 22.928], [2.199, 1.206, 21.538], [0.448, 1.534, 23.351], [3.95, 6.781, 23.349], [9.699, 7.183, 16.208], [3.92, 8.056, 18.893], [4.177, 5.254, 19.537], [0.448, 10.594, 21.827], [3.949, 5.342, 21.822], [9.225, 9.098, 19.21], [2.481, 0.545, 15.284], [5.764, 4.115, 19.191], [4.057, 6.336, 17.796], [8.753, 7.265, 18.574], [4.831, 10.208, 17.202], [4.96, 1.905, 15.369], [5.699, 7.929, 22.924], [2.198, 2.68, 22.926], [0.448, 9.225, 23.302], [5.561, 9.389, 19.149], [5.974, 5.554, 17.671], [6.399, 8.361, 17.43], [9.198, 1.204, 21.536], [2.279, 9.455, 19.262], [5.697, 9.177, 21.34], [3.709, 1.494, 16.787], [9.345, 10.106, 17.551], [5.699, 6.454, 21.534], [7.804, 3.259, 17.683], [7.446, 9.225, 23.299], [10.652, 5.387, 19.662], [7.448, 3.976, 23.3], [4.163, 5.17, 15.858], [0.445, 3.976, 23.298], [0.448, 5.344, 21.824], [9.199, 7.929, 22.927], [9.199, 6.456, 21.536], [10.489, 1.898, 15.994], [9.003, 3.424, 15.905], [1.18, 1.353, 13.429], [0.904, 8.165, 18.651], [9.223, 8.312, 14.209], [1.379, 1.792, 15.202], [6.233, 1.01, 13.922], [7.769, 5.036, 15.636], [7.541, 2.428, 15.011], [1.977, 9.363, 13.264], [4.834, 2.843, 17.895], [4.28, 1.75, 11.819], [4.29, 7.716, 16.137], [6.346, 8.066, 13.928], [7.706, 3.425, 10.891], [2.564, 6.4, 14.475], [5.987, 3.74, 16.033], [2.066, 7.416, 12.545], [7.349, 7.614, 15.059], [4.061, 6.61, 14.935]]}, "run_times": ["melt and quench of 2 cells with the learned potential PET-MAD, 64 runs (162 atoms): 2,547 to 5,842 s each on 4 vCPUs (AMD EPYC, Intel Xeon).", "r²SCAN relaxation, 128 runs (162 atoms): 96 to 943 s each on 16 vCPUs (AMD EPYC, Intel Xeon).", "HSE06 single point, 4 runs (162 atoms): 410 to 901 s each on 16 vCPUs (AMD EPYC, Intel Xeon)."]}